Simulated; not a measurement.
{"formula": "Pd3P2S8", "space_group": "P-3m1", "property": "point defect", "of": {"defect": "Gd on Pd's site"}, "method": {"name": "HSE06 supercell at one k-point, with the atoms held where r²SCAN+rVV10 left them after a search in PBEsol, and corrected for its size, with the 4f electrons of Gd held in the core, as many as Gd³⁺ has", "program": "VASP 6.6.1, with our DFT code for the band gap and the permittivities, and pydefect 0.10.1 for the correction", "known_error": "This sort of defect wasn't checked systematically, but donors' levels deeper than 0.1 eV were 0.3 eV from measured ones on average, and anion vacancies' 0.5 eV; any level at which the 4f shell of Gd gains or loses an electron is missing, and so is any charge that needs one."}, "notes": ["Charges from +1 to −1 were calculated, in a supercell of 52 atoms whose images lie 10.0 Å apart. There, at one mean-value k-point, away from Γ, VASP relaxed seven defect structures with PBEsol, and then, with r²SCAN+rVV10, the best at each charge that the defect held. A relaxation stops, often at its first step in the second functional, once it is predicted to gain under 4 meV more in the first or 8 meV in the second, and that gain is counted. One that runs out of steps may have up to 50 meV left. The size correction (after Kumagai and Oba) uses a static permittivity of 6.9 to 8.1 by axis.", "Only the nearest neighbours are listed, so longer bonds may be left out.", "In such a compound of Pd, HSE06's gap may be too wide as well as too narrow, and the levels' depths err with it.", "The remaining notes are on the crystal's structure and ground state.", "The gap in r²SCAN+rVV10 is typically 20 to 30% too narrow, by our tests."], "caution": "Some of these results are doubtful; see the notes after them.", "values": {"host_band_gap_eV": 2.6, "stable_charges": [1, 0], "further_charges_may_be_stable": true, "transition_levels": [{"charges": "+1/0", "above_valence_band_eV": 2.2, "below_conduction_band_eV": 0.39}]}, "structure": {"cell": {"a": 6.882, "c": 7.242}, "sites": [["Pd", "3e", 0.5, 0, 0], ["P", "2d", "1/3", "2/3", 0.3333], ["S", "2d", "1/3", "2/3", 0.5972], ["S", "6i", 0.1794, 0.8206, 0.1872]], "relaxed_in": "r²SCAN+rVV10", "starting_structure": "a measured one from the Crystallography Open Database"}, "ground_state": {"method": "r²SCAN+rVV10", "program": "our DFT code", "energy_above_hull_meV_per_atom": 0, "magnetic_order": "none"}, "notes_on_the_results": {"notes": ["VASP then ran HSE06 on four of the defect's structures and on the perfect cell, with the atoms held. Those are the states that were stable in r²SCAN or might become so, and the hybrid hasn't tested any other charge. The valence-band top is the perfect cell's highest level, moved by r²SCAN's step from its k-point to the true top, and the gap of 2.6 eV is HSE06's by our DFT code.", "As the Fermi level rises through the gap, the defect's charge goes from +1 to 0. (+1/0) lies 2.20 eV above the valence-band top and 0.39 eV below the conduction-band bottom. No negative state was found to be stable in the gap (but no starting structure put a second electron into the first one's distortion).", "Counting from the valence-band top, the study from r²SCAN+rVV10's energies, in the same gap, has (+1/0) at 2.28 eV. That study's energy at a charge of 0 isn't plain r²SCAN's, whose self-interaction tends to spread a carrier. The trapped electron's energy is taken from its orbital, as calculated in the same structure without that carrier. Not all of that study's levels are settled.", "At a charge of +1, it has 5 S at 2.72 to 2.79 Å, 2 Pd at 3.05 Å and 1 P at 3.31 Å, where Pd had 4 S at 2.35 Å and 1 P at 3.13 Å, and lies 0.9 Å off the site. At a charge of 0, with one unpaired electron and 61% of the atoms' spin on two Pd, it has 5 S at 2.75 to 2.81 Å, 2 Pd at 3.00 Å and 1 P at 3.32 Å, where Pd had 4 S at 2.35 Å and 1 P at 3.13 Å, and lies 0.9 Å off the site.", "With self-interaction taken out, the study in r²SCAN traps an electron 0.32 eV from the conduction-band bottom, at a charge of 0. Methods can differ by half an eV or more on such a carrier, even on one structure.", "The 4f electrons of Gd are held in the core, so any band edge, level or trapping that they would bring is left out. At a charge of −1 the extra electrons spread widely from each of the search's usual starting structures that settled in PBEsol, whose conduction band lies too low. So three distorted starting structures were relaxed again at a k-point where that band lies 0.09 eV higher. None gave a settled structure with those electrons localised in the gap. A DX centre isn't ruled out."]}, "run_times": {"this_property": ["Our DFT code, r²SCAN single point, 2 runs (13 atoms): 10 s (48 k-points) and 12 s (144 k-points) on 4 vCPUs (AMD EPYC).", "Our DFT code, r²SCAN single point with band energies, 3 runs (13 atoms): from 9 s (48 k-points, bands at 19 k-points) to 13 s (48 k-points, bands at 40 k-points) on 4 vCPUs (AMD EPYC), summing to 33 s.", "Our DFT code, HSE06 single point (13 atoms, 48 k-points): 34 s on 16 vCPUs (AMD EPYC).", "Our DFT code, r²SCAN DFPT Γ-point phonons, permittivity and Born charges with their ground state (13 atoms, 4×4×4 k-mesh, further k-points of its own for the field's response): 40 s on 16 vCPUs (AMD EPYC).", "pydefect, finite-size charge corrections, 12 runs: 2 to 3 s each on 4 vCPUs, summing to 25 s.", "Its runs, timed or not, include those on the perfect crystal, and the semilocal search for the defect's structures."]}}